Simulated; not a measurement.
{"formula": "Ta2Ni3S8", "space_group": "Pbam", "property": "surface energy and band edges", "of": {"face": "(1 0 0)", "termination": "S, with Ni at 0.72 Å, S at 1.96 Å, S at 2.17 Å, Ta at 2.41 Å and S at 4.21 Å beneath it as cut"}, "method": {"name": "r²SCAN on a slab, with HSE06 for the band edges that are marked so", "program": "dft", "known_error": "In our tests on ten faces, ionisation energies were on average 0.4 eV off in HSE06 and 0.8 in r²SCAN, and up to 1.1 and 1.7 too low (MgO), and seven faces' affinities 0.3 and 0.4 eV off on average, and up to 0.9 and 1.2; the surface energy is untested."}, "notes": ["The slab has no spin, so any moment that Ni would take up at the face is left out.", "The band edges are the crystal's own, and leave out the face's states in the gap.", "The cut isn't flat, but goes round some atoms.", "The cut breaks 4.2 Ni–S (2.34 Å) bonds per nm², for the two new faces together.", "The slab is bare and stoichiometric. A learned potential (PET-OMat) chose its cut and starting positions, from which r²SCAN relaxed it, with its middle held. A reconstruction may have been missed.", "The values leave out spin–orbit coupling."], "caution": "Some of these results are doubtful; see the notes after them.", "structure": {"cell": {"a": 10.36, "b": 14.264, "c": 3.327}, "sites": [["Ni", "2a", 0, 0, 0], ["Ni", "4g", 0.1484, 0.2681, 0], ["Ta", "4h", 0.1888, 0.8742, 0.5], ["S", "4g", 0.015, 0.8455, 0], ["S", "4g", 0.2122, -0.0002, 0], ["S", "4h", 0.0788, 0.3604, 0.5], ["S", "4h", 0.2321, 0.7086, 0.5]], "relaxed_in": "r²SCAN", "starting_structure": "a measured one from the Crystallography Open Database", "slab": {"atoms": 52, "thickness_A": 20.7, "surface_cell": {"a": 3.33, "b": 14.26, "gamma": 90.0}}}, "values": {"surface_energy_J_per_m2": 0.24, "ionisation_energy_eV": 5.73, "electron_affinity_eV": 5.03, "ionisation_energy_hse06_eV": 6.11, "electron_affinity_hse06_eV": 5.02, "gap_at_face_eV": 0.58, "empty_surface_states_below_conduction_bottom_eV": 0.12, "tensile_surface_stress_averaged_over_directions_N_per_m": 0.0, "outer_atoms_move_out_from_slab_middle_A": {"S": 0.02}}, "ground_state": {"method": "r²SCAN", "program": "dft", "energy_above_hull_meV_per_atom": 0, "magnetic_order": "none"}, "notes_on_the_results": {"notes": ["Those differ slightly, which adds to the error of any difference between the runs, and can by itself fail a check.", "The remaining notes are on the crystal's structure and ground state.", "At its size, the gap in r²SCAN is typically 20 to 40% too narrow, by our tests, and can be under half the real one."]}, "run_times": {"this_property": ["The learned potential PET-OMat, first guess at the structure, which DFT may not use (26 atoms): 10 s on 4 vCPUs (AMD EPYC).", "The learned potential PET-OMat, screening and relaxations of candidate slabs, 4 runs: from 50 s (at most 128 atoms, 1 face) to 6.2 min (at most 128 atoms, 12 faces) on 16 vCPUs, summing to 12 min.", "r²SCAN relaxation in a fixed cell, 6 runs (cell with vacuum): from 23 s (26 atoms, 21 k-points, 6 steps) to 66 s (78 atoms, 14 k-points, 5 steps) on 16 vCPUs (AMD EPYC), summing to 4.5 min.", "r²SCAN single point, 5 runs (cell with vacuum): from 13 s (52 atoms, 5 k-points) to 58 s (78 atoms, 18 k-points) on 16 vCPUs (AMD EPYC), summing to 3.0 min.", "r²SCAN single point, 7 runs (26 atoms): from 27 s (90 k-points) to 62 s (18 k-points, cell with vacuum) on 4 vCPUs, summing to 4.7 min.", "r²SCAN single point with band energies, 3 runs (bands at 23 k-points, cell with vacuum): from 70 s (52 atoms, 27 k-points) to 1.9 min (78 atoms, 18 k-points) on 16 vCPUs (AMD EPYC), summing to 4.5 min.", "r²SCAN single point with band energies, 2 runs (26 atoms, bands at 1 k-point): 26 s (32 k-points) and 28 s (40 k-points) on 4 vCPUs (AMD EPYC).", "HSE06 single point with band energies (26 atoms, 32 k-points, bands at 6 k-points): 50 s on 32 vCPUs (AMD EPYC).", "HSE06 single point (26 atoms, 32 k-points): 2.7 min on 32 vCPUs (AMD EPYC).", "HSE06 single point, 3 runs (cell with vacuum): from 66 s to 1.7 min (both of those: 26 atoms, 10 k-points) on 16 vCPUs (AMD EPYC), summing to 4.5 min.", "Together these used 9.9 vCPU-hours.", "These runs were for 3 cuts of its faces together."]}}